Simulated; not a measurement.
{"formula": "C5H7NO5S", "space_group": "P2_1/c", "property": "Bader charges", "method": {"name": "r²SCAN+rVV10, with Bader's analysis of the density", "program": "our DFT code", "known_error": "In our tests on over 100 crystals, our DFT code's and VASP's mean charges of an element differed by 0.01 e in the median, and by about 0.3 e at most, in perchlorates, where our DFT code's match a calculation with all the electrons."}, "notes": ["Sites are numbered by element in the order of the structure's list, and are given only where an element's atoms differ by 0.05 e or more.", "A Bader charge is not an oxidation state: in a salt it's usually smaller, and in an alloy it also counts how the atoms share the space.", "Our own script averages the atoms' charges, and gives any maximum of the density on a bond between two like atoms of a non-metal or metalloid to those atoms.", "The remaining notes are on the crystal's structure and ground state.", "In a crystal of molecules, the gap in r²SCAN+rVV10 was typically 35 to 45% narrower than by G₀W₀ in our tests."], "structure": {"cell": {"a": 8.031, "b": 5.339, "c": 17.304, "beta": 95.26}, "sites": [["C", "4e", 0.1548, 0.0516, 0.2392], ["C", "4e", 0.2304, 0.0331, 0.3217], ["C", "4e", 0.2417, 0.2168, 0.052], ["C", "4e", 0.313, 0.7253, 0.8281], ["C", "4e", 0.3183, 0.6833, 0.2464], ["H", "4e", 0.1085, 0.2498, 0.0386], ["H", "4e", 0.1331, 0.0596, 0.3608], ["H", "4e", 0.2354, 0.6419, 0.3566], ["H", "4e", 0.286, 0.2017, 0.608], ["H", "4e", 0.3145, 0.2131, 0.5063], ["H", "4e", 0.3229, 0.1828, 0.3309], ["H", "4e", 0.4372, 0.7262, 0.8585], ["O", "4e", 0.0552, 0.1972, 0.2084], ["O", "4e", 0.1642, 0.704, 0.6252], ["O", "4e", 0.1865, 0.7275, 0.4894], ["O", "4e", 0.378, 0.4943, 0.2224], ["O", "4e", 0.4478, 0.6624, 0.5759], ["N", "4e", 0.2295, 0.6402, 0.6993], ["S", "4e", 0.2753, 0.6071, 0.5546]], "relaxed_in": "r²SCAN+rVV10", "starting_structure": "a measured one from the Crystallography Open Database"}, "values": {"mean_charges_e": {"C": 0.56, "H": 0.11, "O": -1.19, "N": -0.72, "S": 3.12}, "charges_of_unlike_sites_e": {"C1": 1.5, "C2": -0.01, "C3": -0.21, "C4": 0.01, "C5": 1.49, "H1": 0.14, "H2": 0.08, "H3": 0.1, "H4": 0.14, "H5": 0.12, "H6": 0.1, "H7": 0.08, "O1": -1.23, "O2": -0.78, "O3": -1.36, "O4": -1.23, "O5": -1.36}, "mean_basin_volumes_Å3": {"C": 7.7, "H": 6.0, "O": 17.0, "N": 10.0, "S": 5.8}}, "ground_state": {"method": "r²SCAN+rVV10", "program": "our DFT code", "energy_above_hull_meV_per_atom": 295, "magnetic_order": "none"}, "notes_on_the_results": {"notes": ["The remaining notes are on the crystal's structure and ground state.", "Another structure of this formula, in space group P2_1/c too, made of separate C₅H₆ON and HSO₄ groups, lies 139 meV per atom below the crystal."]}, "run_times": {"this_property": ["Our DFT code, r²SCAN+rVV10 single point with Bader charges (76 atoms, 60 k-points): 68 s on 16 vCPUs (Intel Xeon)."]}}